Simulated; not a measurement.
{"formula": "NiMn2Fe3(PO4)6", "space_group": "P1", "property": "refractive index and optical absorption", "method": {"name": "r²SCAN+U by independent particles, moved to HSE06's gap, without excitons, local fields, phonons or spin–orbit coupling", "program": "dft", "known_error": "We have no test on magnets, and in our tests on 54 other crystals with direct gaps over 1.2 eV, it missed the refractive index measured below the gap by 3% on average."}, "notes": ["HSE06 can hold up moments and open a false gap in a compound that is really a metal, as many with one d electron or a mixed valence are.", "The onsets share the error of HSE06's gap. In our tests on 44 magnetic insulators of 3d metals, HSE06 missed the measured gap, mostly an edge of absorption, by 0.7 eV on average, and was usually too wide.", "Coordinates of k are in the reciprocal axes of the conventional cell.", "The remaining notes are on the crystal's structure and ground state.", "In our tests on oxides, the gap in r²SCAN with a U missed measured ones by 0.5 eV on average, and was about as often too wide as too narrow.", "r²SCAN+U can choose the wrong magnetic order, or give one to a crystal that really has none.", "With a U, an order of the d orbitals can distort a crystal far more than it really does."], "caution": "Some of these results are doubtful; see the notes after them.", "values": {"refractive_index_at_long_wavelengths": 2.21, "electronic_permittivity": 4.91, "refractive_index_at_589_nm": 2.1, "refractive_index_at_589_nm_by_polarisation": {"at 17° from c": 1.67, "at 20° from a": 2.07, "at 24° from b": 2.53}, "birefringence_at_long_wavelengths": 0.52, "birefringence_at_589_nm": 0.856, "abbe_number": null, "onset_of_direct_absorption_at_1_per_μm_eV": 1.42, "onset_above_band_gap_eV": 0.06, "onset_of_direct_absorption_at_10_per_μm_eV": 1.46, "direct_absorption_at_589_nm_per_μm": 13, "efficiency_of_an_ideal_solar_cell_0.5_μm_thick_by_direct_absorption_percent": 31.2}, "structure": {"cell": {"a": 8.217, "b": 8.224, "c": 8.528, "alpha": 93.11, "beta": 117.65, "gamma": 117.28}, "sites": [["Ni", "1a", 0, 0, 0], ["Mn", "1a", 0.7022, 0.6315, 0.3414], ["Mn", "1a", 0.7028, 0.1354, 0.8425], ["Fe", "1a", 0.0016, 0.4916, 0.5011], ["Fe", "1a", 0.4063, 0.7756, 0.1889], ["Fe", "1a", 0.4075, 0.2761, 0.6875], ["P", "1a", 0.1812, 0.3801, 0.8803], ["P", "1a", 0.2194, 0.8893, 0.8077], ["P", "1a", 0.493, 0.1924, 0.3777], ["P", "1a", 0.5017, 0.6819, 0.5951], ["P", "1a", 0.9082, 0.5919, 0.093], ["P", "1a", 0.9186, 0.0723, 0.3084], ["O", "1a", 0.0006, 0.2244, 0.9054], ["O", "1a", 0.0408, 0.7388, 0.6074], ["O", "1a", 0.0614, 0.4513, 0.7365], ["O", "1a", 0.0954, 0.9562, 0.8502], ["O", "1a", 0.1316, 0.0961, 0.4509], ["O", "1a", 0.1335, 0.6305, 0.1673], ["O", "1a", 0.2731, 0.6352, 0.5207], ["O", "1a", 0.2757, 0.2963, 0.8125], ["O", "1a", 0.2858, 0.1762, 0.2329], ["O", "1a", 0.3338, 0.8176, 0.9528], ["O", "1a", 0.3724, 0.5333, 0.0757], ["O", "1a", 0.4078, 0.0513, 0.7932], ["O", "1a", 0.516, 0.0328, 0.316], ["O", "1a", 0.5333, 0.5281, 0.6668], ["O", "1a", 0.5356, 0.1958, 0.5749], ["O", "1a", 0.548, 0.6935, 0.436], ["O", "1a", 0.6654, 0.8854, 0.753], ["O", "1a", 0.6806, 0.4006, 0.4104], ["O", "1a", 0.7342, 0.8687, 0.2813], ["O", "1a", 0.7402, 0.3874, 0.932], ["O", "1a", 0.8578, 0.571, 0.2506], ["O", "1a", 0.877, 0.0704, 0.1109], ["O", "1a", 0.8768, 0.746, 0.0262], ["O", "1a", 0.8997, 0.2364, 0.3677]], "relaxed_in": "r²SCAN+U (U = 2.4 eV on Ni, 1.7 eV on Mn and 2.5 eV on Fe)", "starting_structure": "a calculated one from the Alexandria database"}, "ground_state": {"method": "r²SCAN+U", "program": "dft", "energy_above_hull_meV_per_atom": 80, "magnetic_order": "ferrimagnetic", "kind_of_order_is_decided_in_this_method": false}, "notes_on_the_results": {"notes": ["Every transition is moved up by 1.11 eV, which makes the least direct gap 1.42 eV, as in HSE06. The band gap in HSE06 is 1.36 eV, and without phonons nothing is absorbed between the two.", "The transition across r²SCAN+U's least direct gap, at a point near k = (−0.19, 0.29, 0.36), is weak: its Kane energy 2|p|²/m is 0.07 eV, as a mean over polarisations. No transition at that point up to 3.0 eV higher has a mean Kane energy of 1 eV. But absorption is strong just above that gap, so the transition across the least direct gap doesn't describe the edge.", "The polarisations' onsets lie close together: their spread, from where one reaches 1 per μm to where all do, is 0.02 eV.", "Up to 8 eV, the mean ε₂, smoothed by 0.1 eV, has peaks of 4.8 at 1.6 eV, 3.0 at 2.3 eV and 2.1 at 5.2 eV.", "Light of 589 nm lies above the direct gap, so the index there is the real part of a complex one, which we haven't tested and which can change fast with the wavelength. The mean index doesn't rise from 656 nm to 486, where it is 1.87 and 1.75, so it has no Abbe number.", "Sunlight (AM1.5G) offers 34.3 mA/cm² above the band gap of 1.36 eV, of which a film 500 nm thick on a mirror, with no reflection at its front, absorbs 31.9 by direct transitions. With only the radiative loss of a perfect absorber with that gap, a film's efficiency would be 31.2%. That is as uncertain as the absorption near the edge.", "The shift exceeds the gap that it corrects, so the strength of the absorption near the edge is uncertain. Where that absorption is strong, the index is uncertain too, even at long wavelengths. In a magnet one shift for all transitions is crude, and those within an ion's own shell, which colour many such crystals, are missing.", "The remaining notes are on the crystal's structure and ground state.", "The crystal's relaxation began in space group R3 with 36 atoms in the primitive cell, and didn't keep that symmetry."]}, "run_times": {"this_property": ["HSE06 single point with band energies (36 atoms, 3×3×3 k-mesh, bands at 9 k-points, spin-polarised): 2.8 min on 32 vCPUs (AMD EPYC).", "r²SCAN+U single point with independent-particle optics (36 atoms, 120 k-points, 60-point k-mesh for the optics, 269 bands, k·p interpolation between the k-points, spin-polarised): 4.9 min on 16 vCPUs (AMD EPYC).", "r²SCAN+U single point with independent-particle optics (36 atoms, 120 k-points, 1 k-point for the optics, 71 empty bands, spin-polarised): 8.1 min on 16 vCPUs (AMD EPYC).", "Together these used 5.0 vCPU-hours."]}}